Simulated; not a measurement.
{"formula": "Ti4Pt2Cu3", "space_group": "P-3m1", "property": "orbital make-up of the electronic states", "method": {"name": "r²SCAN, with Löwdin's projections of the states", "program": "our DFT code", "known_error": "In our tests on 61 crystals, our DFT code and VASP agreed within 0.05 eV on a centre and 1 point on a share nine times in ten, but another choice of orbitals often changes a share by 10 to 60% of itself, and typically moves a centre by 0.1 eV, or by 0.3 for an early metal's d and 0.7 for a metal's p."}, "notes": ["Our DFT code projects the states on free atoms' orbitals, made orthogonal by Löwdin's method, and our own script averages over energy, so counts and shares are approximate.", "A shell's centre is the mean energy of the middle 80% of its filled states, over all its element's atoms, and its marks are the means around their 10% and 90% points. Its count includes its share of the bonds, so a formally empty shell has one too.", "Energies are from the Fermi level, and states are counted down to −12 eV, or −17 for Ti 3d. A shell may have gaps between its marks, so its centre is a mean and needn't be a level. Weight in a distant band can pull a mark far out, and the centre too.", "Densities of states are of both spins, and are converged to about 5%, except beside narrow peaks and in dips. Those at the Fermi level are averaged over about 0.1 eV, so beside a steep edge they take in its tail.", "The rest of the states lies in shells that aren't named, such as most elements' outer s, or in no orbital, as between the atoms. Most metals' empty p shells aren't projected on, so their neighbours' counts and shares take in part of that weight.", "These states are calculated without spin–orbit coupling, which would split Pt 5d.", "The remaining notes are on the crystal's structure and ground state.", "r²SCAN can give a metal moments that are too large, or that the real one lacks, and can choose the wrong order."], "values": {"filled_shells": {"Ti 3d": {"electrons_per_atom": 2.9, "centre_eV": -2.17, "lower_mark_eV": -5.2, "upper_mark_eV": -0.3}, "Pt 5d": {"electrons_per_atom": 8.9, "centre_eV": -4.54, "lower_mark_eV": -5.5, "upper_mark_eV": -2.7}, "Cu 3d": {"electrons_per_atom": 9.7, "centre_eV": -3.25, "lower_mark_eV": -4.5, "upper_mark_eV": -2.3}}, "states_at_the_fermi_level_per_eV_per_atom": 0.74, "mean_states_per_eV_per_atom_in_ranges_from_the_fermi_level": {"−1.5 to 0 eV": 0.68, "−0.3 to 0 eV": 0.55, "0 to 0.3 eV": 0.78, "0 to 1.5 eV": 1.08}, "shares_at_the_fermi_level_percent": {"Ti 3d": 66, "Pt 5d": 6, "Cu 3d": 6, "the rest": 23}, "states_at_the_fermi_level_per_eV_per_atom_of_its_element": {"Ti 3d": 1.09, "Pt 5d": 0.21, "Cu 3d": 0.12}}, "structure": {"cell": {"a": 4.32, "c": 8.328}, "sites": [["Ti", "2c", 0, 0, 0.3499], ["Ti", "2d", "1/3", "2/3", 0.1239], ["Pt", "2d", "1/3", "2/3", 0.8175], ["Cu", "1a", 0, 0, 0], ["Cu", "2d", "1/3", "2/3", 0.4957]], "relaxed_in": "r²SCAN", "starting_structure": "a calculated one from the Alexandria database"}, "ground_state": {"method": "r²SCAN", "program": "our DFT code", "energy_above_hull_meV_per_atom": 88, "magnetic_order": "antiferromagnetic"}, "notes_on_the_results": {"notes": ["Within 1.5 eV of the Fermi level the density of states, per eV and atom and averaged over about 0.1 eV, is highest (1.34) at +1.25 eV. Within 1.5 eV of the Fermi level it is lowest (0.49) at −1.30 eV."]}, "run_times": {"this_property": ["Our DFT code, r²SCAN single point with density of states (18 atoms, 200 k-points, 1,080-point k-mesh for the density of states, spin-polarised): 69 s on 16 vCPUs (AMD EPYC)."]}}